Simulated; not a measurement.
{"subject": "Diffusion of one Co adatom on two layers of pseudomorphic Pd on Cu(100)", "series": ["Adatoms on two layers of pseudomorphic Pd on Cu(100), in which the adatom changes", "Co adatoms on Cu(100), with a pseudomorphic cap beneath them, in which the cap changes"], "substrate": "The cell has Cu₆₄Pd₃₂ and one adatom, in 10.07 × 10.07 Å at 90°, and is 24.4 Å high. It was cut from the fcc crystal (a = 3.561 Å in r²SCAN+rVV10), with close-packed rows along x, and its lowest 32 atoms are held. The added element's arrangement is a chosen model, begun on the sites that continue the metal's own stacking, and wasn't compared with others, such as mixed, clustered or misfitted ones. The clean slab was relaxed in each semilocal method, also from one random shake, which found nothing lower by over 0.02 eV. The lowest site's slab was also relaxed without its adatom. It ended under that clean slab, by 1.98 eV in r²SCAN+rVV10 (with atoms moved by up to 1.3 Å), 1.91 eV in PBEsol (with atoms moved by up to 1.3 Å) and 1.30 eV in RPBE (with atoms moved by up to 1.3 Å). So there adsorption energies count from that reconstructed layer, which this cell's size may select, and whose arrangement the site may or may not share. The clean surface's other values, the changes from it and the names of places are of the first structure. No other reconstruction was tried, whatever the real face does.", "method": {"r²SCAN+rVV10": "Plane-wave PAW in the DFT code, with a cutoff of 510 eV (the middle of a smooth one), 3 × 3 k-points centred on Γ, Gaussian smearing of 0.15 eV extrapolated to zero, and a dipole correction. Spin is collinear, with a free moment. Each site and saddle is converged to 0.03 eV/Å on DFT's own forces, and each saddle's DFT curvature along its path is negative or nearly zero, unless a doubt says otherwise. Forces had an SCF tolerance of 1e-6 eV an atom, which is looser than the default. Each energy had the default, and the program's search for lower electronic states.", "PBEsol": "Converged in the same way at its own lattice constant (+0.1%), with a cutoff of 420 eV. Its points began at r²SCAN+rVV10's, and it had no search of its own for other sites or paths.", "RPBE": "Converged in the same way at its own lattice constant (+3.2%), with a cutoff of 420 eV. Its points began at r²SCAN+rVV10's, and it had no search of its own for other sites or paths.", "search": "The learned potential PET-OMat-S v1.0.0 and then PET-MAD-S v1.6.0, corrected to this case's 239 r²SCAN+rVV10 points, proposed the structures. From 5 unlike places it found 28 sites and traced 90 paths between sites, and 6 exchanges with one surface atom, of which DFT followed the lowest if it came within about 0.6 eV of the hops. Every energy here is DFT's, but which sites a saddle joins, and the stability of each point in other directions, rest on that corrected potential.", "left_out": "The energies have no zero-point or thermal part, and no spin–orbit coupling. The cell is neutral, and the surface has no defects but those named."}, "known_errors": ["No measurement on a strained, capped, alloyed or partly covered metal was compared. Against 87 measured barriers on flat faces, mostly of metals, r²SCAN+rVV10's median error is 26% (0.08 eV), more often too high than too low, which misses our mark of 20%. Between cases that share an adatom or a substrate and differ by over 0.1 eV, it has the right order in 169 of 186 pairs, with a mean error of 47% of the mean difference. The measurements have errors too, and those of different laboratories sometimes differ severalfold. On the 67 that all three have, the median errors are 25% in r²SCAN+rVV10, 26% in PBEsol and 19% in RPBE.", "Against 26 measured adsorption energies of metal atoms, nearly all on metals, r²SCAN+rVV10's median error is 26% (0.53 eV; always guessing the measured median gives 15%), and it binds too strongly in 21. That misses our mark of 10%.", "A harder search from other starts, begun on another potential, was made for 24 random cases of this sort. It changed none of 31 barriers by over 0.03 eV, and 2 more had a value in only one of the searches. Rearranged structures are only met by chance, and it met one over 0.1 eV below the usual search's lowest in 1 of those cases. In one its lowest site was 1.6 eV (20%) higher.", "In 15 random cases on flat metals, two more layers with a finer k-mesh and more vacuum changed barriers by a mean of 0.01 eV (2% of their mean size) and at most 0.03 eV, and adsorption energies by a mean of 0.04 eV (1% or less of their mean size) and at most 0.14 eV. In 1 case the larger cell gave no barrier. In one more the two cells' lowest sites were unlike structures, 2.8 eV apart.", "In 11 random cases on flat metals, a wider cell changed barriers by a mean of 0.01 eV (3% of their mean size) and at most 0.07 eV, and adsorption energies by a mean of 0.04 eV (1% of their mean size) and at most 0.11 eV. In one more the two cells' lowest sites were unlike structures, 1.1 eV apart."], "meanings": "An adsorption energy is from the clean slab and the free atom, and is negative where the atom binds. A barrier for hopping is the highest saddle on the lowest route that was found from the adatom's lowest site to a copy of it, less that site's energy. A structure counts as rearranged, and not as a site, if an atom of the slab has left its place, or if the adatom lies over 2 Å below where it would touch the slab from above (by covalent radii). In an exchange the adatom takes a surface atom's place, and that atom becomes the adatom. Its barrier also counts from the lowest site.", "doubts": ["Some of these results are doubtful; see the notes after them."], "energies_eV": {"barrier for hopping, in the easiest direction": {"r²SCAN+rVV10": 0.657, "PBEsol": 0.824, "RPBE": 0.68}, "barrier for exchange with a surface atom": {"r²SCAN+rVV10": 0.704, "PBEsol": 0.778, "RPBE": 0.631}, "adsorption energy": {"r²SCAN+rVV10": -4.095, "PBEsol": -4.477, "RPBE": -3.347}, "adsorption energy in the rearranged structure": {"r²SCAN+rVV10": -4.21}}, "not_found": ["The barrier for hopping in any other direction isn't given in r²SCAN+rVV10, PBEsol and RPBE, as r²SCAN+rVV10's lowest route is at its top mostly a shift of the whole reconstructed layer, and not a move of the adatom. That route's top lies 0.71, 0.86 and 0.77 eV above the site."], "agreement_between_methods": ["The barrier for hopping spans 0.167 eV among these 3 methods, or 23% of their mean size.", "The adsorption energy spans 1.130 eV among these 3 methods, or 28% of their mean size.", "Of the easiest hop and exchange, the easiest hop is lower in r²SCAN+rVV10, while exchange is lower in PBEsol and RPBE.", "They agree on the sign of each energy that more than one of them gives."], "rates_per_second": {"about": "At 25, 100, 250 and 400 °C, for crossing one copy of that saddle from the site that its barrier counts from, by transition-state theory with no tunnelling or recrossing. Every method takes r²SCAN+rVV10's prefactors, which treat the adatom alone, on a held slab, as a quantum harmonic oscillator. The prefactors haven't been checked against measurements, and an error of 0.1 eV in a barrier changes a rate 49-fold at 25 °C and 5.6-fold at 400 °C.", "hopping, in the easiest direction": {"prefactor": "3.9e12, 3.8e12, 3.8e12, 3.8e12 (from vibrations of 4.1, 4.2 and 6.1 THz at the site, and 4.2 and 6.5 THz across the saddle)", "r²SCAN+rVV10": "3.0e1, 5.1e3, 1.8e6, 4.6e7", "PBEsol": "4.5e-2, 2.9e1, 4.4e4, 2.6e6", "RPBE": "1.2e1, 2.5e3, 1.1e6, 3.1e7", "fastest_over_slowest": "6.7e2, 1.8e2, 41, 18"}, "exchange with a surface atom": {"prefactor": "3.9e12, 3.8e12, 3.8e12, 3.8e12 (assumed to be that for hopping in the easiest direction, so these rates may be tenfold off or more)", "r²SCAN+rVV10": "4.9e0, 1.2e3, 6.3e5, 2.0e7", "PBEsol": "2.7e-1, 1.2e2, 1.2e5, 5.7e6", "RPBE": "8.3e1, 1.2e4, 3.2e6, 7.2e7", "fastest_over_slowest": "3.1e2, 97, 26, 13"}}, "routes_in_r²SCAN+rVV10": {"barrier for hopping, in the easiest direction": "On the corrected potential the route has 1 move, of 2.5 Å, and advances by (-2.5, 0.0) Å.", "barrier for exchange with a surface atom": "On the corrected potential the Pd atom that is pushed out ends 2.4 Å from where the adatom was."}, "sites_and_saddles_in_r²SCAN+rVV10": {"lowest site": {"nearest_neighbours_A": "4 Pd at 2.46", "height_over_the_clean_slab's_outermost_atom_A": 1.6, "most_displaced_atom_of_the_slab": "Pd, by 1.30 Å, with its neighbours 2 Pd at 2.52, 2 Cu at 2.61, 1 Pd at 2.73, 3 Pd at 2.74, 2 Pd at 2.81, 2 Pd at 2.82 Å", "adatom's_Bader_charge_e": 0.55, "adatom's_Hirshfeld_moment_muB": 2.49, "cell's_moment_muB": 3.24, "change_in_the_work_function_eV": -0.45, "atoms_around_the_adatom_A": "Co 0.00 0.00 0.00; Pd -1.28 1.34 -1.61; Pd -1.28 -1.34 -1.61; Pd 1.28 1.34 -1.61; Pd 1.28 -1.34 -1.61; Pd 0.00 0.00 -3.76; Pd 0.00 3.72 -1.29; Pd 0.00 -3.72 -1.30"}, "saddle of the hop in the easiest direction": {"energy_over_the_lowest_site_eV": 0.657, "nearest_neighbours_A": "2 Pd at 2.35", "height_over_the_clean_slab's_outermost_atom_A": 1.72, "most_displaced_atom_of_the_slab": "Pd, by 1.30 Å, with its neighbours 2 Pd at 2.52, 2 Cu at 2.60, 4 Pd at 2.75, 4 Pd at 2.81 Å", "adatom's_Bader_charge_e": 0.54, "adatom's_Hirshfeld_moment_muB": 2.53, "cell's_moment_muB": 3.24, "change_in_the_work_function_eV": -0.52, "adatom's_rough_share_of_the_motion_along_the_path": 0.93, "atoms_around_the_adatom_A": "Co 0.00 0.00 0.00; Pd 0.00 -1.40 -1.88; Pd 0.00 1.40 -1.88; Pd 2.51 -1.30 -1.66; Pd 2.51 1.31 -1.66; Pd -2.52 -1.30 -1.66; Pd -2.52 1.31 -1.66; Pd 1.27 0.00 -3.91; Pd -1.28 0.00 -3.91; Pd 1.26 -3.72 -1.43; Pd -1.27 -3.72 -1.43; Pd 1.26 3.73 -1.43; Pd -1.27 3.73 -1.43"}, "saddle of the hop in another direction, whose barrier isn't given": {"energy_over_the_lowest_site_eV": 0.713, "nearest_neighbours_A": "1 Pd at 2.44, 1 Pd at 2.46, 2 Pd at 2.47", "height_over_the_clean_slab's_outermost_atom_A": 1.79, "most_displaced_atom_of_the_slab": "Pd, by 2.33 Å, with its neighbours 1 Co at 2.44, 1 Pd at 2.55, 1 Pd at 2.59, 1 Pd at 2.64, 3 Pd at 2.66, 1 Pd at 2.89 Å", "adatom's_Bader_charge_e": 0.54, "adatom's_Hirshfeld_moment_muB": 2.48, "cell's_moment_muB": 3.24, "change_in_the_work_function_eV": -0.46, "adatom's_rough_share_of_the_motion_along_the_path": 0.01, "atoms_around_the_adatom_A": "Co 0.00 0.00 0.00; Pd 0.98 1.62 -1.55; Pd -1.04 -1.52 -1.63; Pd -1.63 1.07 -1.51; Pd 1.54 -0.96 -1.67; Pd -0.19 0.18 -3.76; Pd 3.46 1.00 -1.52; Pd -0.80 3.59 -1.47; Pd 0.91 -3.48 -1.75; Pd -3.53 -0.89 -1.69"}, "saddle of the exchange": {"energy_over_the_lowest_site_eV": 0.704, "nearest_neighbours_A": "1 Pd at 2.33, 1 Pd at 2.34, 1 Pd at 2.39, 1 Pd at 2.47", "height_over_the_clean_slab's_outermost_atom_A": 1.71, "most_displaced_atom_of_the_slab": "Pd, by 2.38 Å, with its neighbours 1 Co at 2.34, 2 Pd at 2.56, 1 Pd at 2.85 Å", "adatom's_Bader_charge_e": 0.53, "adatom's_Hirshfeld_moment_muB": 2.44, "cell's_moment_muB": 3.96, "change_in_the_work_function_eV": -0.36, "adatom's_rough_share_of_the_motion_along_the_path": 0.43, "atoms_around_the_adatom_A": "Co 0.00 0.00 0.00; Pd -0.91 1.62 -1.40; Pd -1.88 -1.40 0.09; Pd 0.95 -1.80 -1.25; Pd 1.98 0.61 -1.33; Pd 0.13 -0.10 -3.21; Pd -3.04 0.05 -1.68; Pd 1.45 3.16 -1.48; Pd -1.31 -3.28 -1.55"}, "other site 1": {"energy_over_the_lowest_site_eV": 0.099, "nearest_neighbours_A": "4 Pd at 2.46", "height_over_the_clean_slab's_outermost_atom_A": 1.94, "most_displaced_atom_of_the_slab": "Pd, by 1.33 Å, with its neighbours 1 Co at 2.46, 1 Pd at 2.50, 1 Pd at 2.56, 1 Pd at 2.69, 1 Pd at 2.71, 1 Pd at 2.72, 1 Pd at 2.76, 1 Pd at 2.83, 1 Pd at 2.84 Å", "adatom's_Bader_charge_e": 0.52, "adatom's_Hirshfeld_moment_muB": 2.49, "cell's_moment_muB": 3.27, "change_in_the_work_function_eV": -0.43, "atoms_around_the_adatom_A": "Co 0.00 0.00 0.00; Pd 1.28 -1.34 -1.61; Pd -1.28 1.34 -1.61; Pd 1.29 1.34 -1.61; Pd -1.28 -1.34 -1.61; Pd 0.00 0.00 -3.75"}, "rearranged structure": {"energy_over_the_lowest_site_eV": -0.115, "nearest_neighbours_A": "1 Pd at 2.32, 1 Pd at 2.44, 3 Pd at 2.45, 1 Pd at 2.50, 1 Pd at 2.54, 1 Pd at 2.56", "height_over_the_clean_slab's_outermost_atom_A": -0.03, "most_displaced_atom_of_the_slab": "Pd, by 1.97 Å, with its neighbours 1 Co at 2.32, 1 Pd at 2.62, 1 Pd at 2.63, 1 Pd at 2.90 Å", "adatom's_Bader_charge_e": 0.57, "adatom's_Hirshfeld_moment_muB": 2.34, "cell's_moment_muB": 4.31, "change_in_the_work_function_eV": -0.27, "atoms_around_the_adatom_A": "Co 0.00 0.00 0.00; Pd -0.03 -1.45 1.82; Pd -1.27 2.07 0.32; Pd 1.29 2.07 0.24; Pd 2.36 -0.51 0.39; Pd -2.37 -0.51 0.39; Pd -0.01 -1.84 -1.69; Pd 1.26 0.56 -2.13; Pd -1.29 0.56 -2.13; Pd 1.27 -3.19 0.33; Pd -1.28 -3.20 0.33; Pd 2.50 -1.88 -1.91; Pd -2.51 -1.88 -1.92; Pd -1.26 3.18 -2.15; Pd 1.26 3.19 -2.18; Cu -0.01 -0.63 -4.05"}}, "clean_surface": {"work_function_eV": {"r²SCAN+rVV10": 5.31, "PBEsol": 5.36, "RPBE": 5.02}, "top_layer's_d_band_centre_from_the_Fermi_level_eV": {"r²SCAN+rVV10": {"Pd": -2.06}}}, "free_atom": {"moment_muB": {"r²SCAN+rVV10": 3.0, "PBEsol": 3.0, "RPBE": 3.0}}, "notes_on_the_results": {"doubts": ["The search in r²SCAN+rVV10 ended with a site or path that DFT hadn't converged and that might change a barrier.", "The search in r²SCAN+rVV10 stopped at its limit of paths or time, with rival routes untraced, so a barrier may be too high, and the direction that is called the easiest is only the easiest that was found.", "r²SCAN+rVV10 converged on a lower minimum than the one given, which the search's last paths don't include, so it may have missed a lower site.", "The search met a structure in which the atom has gone beneath the surface, or displaced or reacted with its atoms, and which is 0.12 eV lower in r²SCAN+rVV10. So any barriers are those of a metastable adatom, and the barrier to that structure, which wasn't calculated, may be lower.", "At the lowest site an atom far from the adatom has moved by 1.3 Å, so its energy probably depends on the cell's size.", "At the other site 1 an atom far from the adatom has moved by 1.3 Å, so its energy probably depends on the cell's size.", "At the rearranged structure an atom far from the adatom has moved by 1.3 Å, so its energy probably depends on the cell's size."]}, "run_times": ["r²SCAN+rVV10 relaxation of a bulk metal in the DFT code (1 atoms): 8 s on 8 vCPUs (AMD EPYC).", "r²SCAN+rVV10 relaxation of a clean slab (96 atoms): 616 s on 16 vCPUs (AMD EPYC).", "search for sites and paths on the learned potential PET-OMat-S v1.0.0 (97 atoms): 195 s on 8 vCPUs (AMD EPYC).", "r²SCAN+rVV10 single points that steer the search in the DFT code, 57 runs (97 atoms): 19 to 50 s each on one H100.", "search for sites and paths on the learned potential PET-MAD-S v1.6.0, corrected to the DFT points so far, 2 runs (97 atoms): 1,750 to 15,240 s each on 8 vCPUs (AMD EPYC, Intel Xeon).", "r²SCAN+rVV10 points that settle a minimum, and its search for lower states, in the DFT code, 11 runs (97 atoms): 78 to 135 s each on one H100.", "r²SCAN+rVV10 points that settle a saddle, and its search for lower states, in the DFT code, 18 runs (97 atoms): 68 to 225 s each on one H100.", "search for sites and paths on the learned potential PET-MAD-S v1.6.0, corrected to the DFT points so far, 4 runs (97 atoms): 12,885 to 28,978 s each on 16 vCPUs (AMD EPYC).", "r²SCAN+rVV10 single point of a clean slab, with the search for lower states, in the DFT code, 2 runs (96 atoms): 39 to 41 s each on one H100.", "r²SCAN+rVV10 states of a free atom in the DFT code (1 atoms): 152 s on 8 vCPUs (AMD EPYC).", "r²SCAN+rVV10 single points for the adatom's vibrations in the DFT code, 2 runs (97 atoms): 59 to 78 s each on one H100.", "PBEsol relaxation of a bulk metal in the DFT code (1 atoms): 7 s on 8 vCPUs (AMD EPYC).", "PBEsol relaxation of a clean slab, 2 runs (96 atoms): 24 to 337 s each on 16 vCPUs (AMD EPYC).", "PBEsol single point of a clean slab, with the search for lower states, in the DFT code (96 atoms): 397 s on 16 vCPUs (Intel Xeon).", "PBEsol states of a free atom in the DFT code (1 atoms): 26 s on 8 vCPUs (AMD EPYC).", "PBEsol points that settle a minimum, and its search for lower states, in the DFT code, 2 runs (97 atoms): 46 to 48 s each on one H100.", "PBEsol points that settle a saddle, and its search for lower states, in the DFT code, 5 runs (97 atoms): 49 to 73 s each on one H100.", "RPBE relaxation of a bulk metal in the DFT code (1 atoms): 6 s on 8 vCPUs (AMD EPYC).", "RPBE relaxation of a clean slab, 2 runs (96 atoms): 24 to 312 s each on 16 vCPUs (AMD EPYC).", "RPBE single point of a clean slab, with the search for lower states, in the DFT code (96 atoms): 495 s on 16 vCPUs (Intel Xeon).", "RPBE states of a free atom in the DFT code (1 atoms): 30 s on 8 vCPUs (AMD EPYC).", "RPBE points that settle a minimum, and its search for lower states, in the DFT code, 2 runs (97 atoms): 39 to 58 s each on one H100.", "RPBE points that settle a saddle, and its search for lower states, in the DFT code, 5 runs (97 atoms): 65 to 78 s each on one H100.", "r²SCAN+rVV10 relaxation of a clean slab (96 atoms): 15 s on one H100.", "PBEsol relaxation of a clean slab (96 atoms): 13 s on one H100.", "PBEsol single point of a clean slab, with the search for lower states, in the DFT code (96 atoms): 27 s on one H100.", "RPBE relaxation of a clean slab (96 atoms): 11 s on one H100.", "RPBE single point of a clean slab, with the search for lower states, in the DFT code (96 atoms): 28 s on one H100."]}